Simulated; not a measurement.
{"formula": "NaNS2O4F2", "space_group": "P2_1/c", "property": "electric field gradients and quadrupole couplings", "method": {"name": "r²SCAN", "program": "dft", "known_error": "In our tests on 74 crystals, 83 quadrupole couplings of various elements lay typically 10% from the measured ones, and within 25% four times in five, though small ones can be far off."}, "notes": ["The gradients are for atoms at rest. Vzz is the tensor's principal value of largest size. A coupling is the size of eQVzz/h, for the isotope's tabulated quadrupole moment Q (Stone, IAEA, INDC(NDS)-0833, 2021). A site's number counts its element's sites in the structure's order.", "The remaining notes are on the crystal's structure and ground state.", "The gap in r²SCAN is typically 20 to 30% too narrow, by our tests."], "caution": "Some of these results are doubtful; see the notes after them.", "values": {"sites": {"Na": {"Vzz_1e21_V_per_m2": 0.49, "asymmetry": 0.95, "Vzz_axis": "at 83° to its shortest bond (to O)", "isotope": "23Na", "quadrupole_coupling_size_MHz": 1.22, "highest_NQR_line_MHz": 0.698}, "N": {"Vzz_1e21_V_per_m2": 9.18, "asymmetry": 0.62, "isotope": "14N", "quadrupole_coupling_size_MHz": 4.54, "highest_NQR_line_MHz": 4.11}, "S1": {"Vzz_1e21_V_per_m2": 8.92, "asymmetry": 0.44, "isotope": "33S", "quadrupole_coupling_size_MHz": 15.0, "highest_NQR_line_MHz": 7.72}, "S2": {"Vzz_1e21_V_per_m2": 9.07, "asymmetry": 0.42, "isotope": "33S", "quadrupole_coupling_size_MHz": 15.2, "highest_NQR_line_MHz": 7.83}, "O1": {"Vzz_1e21_V_per_m2": 12.6, "asymmetry": 0.12, "isotope": "17O", "quadrupole_coupling_size_MHz": 7.79, "highest_NQR_line_MHz": 2.33}, "O2": {"Vzz_1e21_V_per_m2": 12.2, "asymmetry": 0.07, "isotope": "17O", "quadrupole_coupling_size_MHz": 7.54, "highest_NQR_line_MHz": 2.26}, "O3": {"Vzz_1e21_V_per_m2": 12.4, "asymmetry": 0.15, "isotope": "17O", "quadrupole_coupling_size_MHz": 7.7, "highest_NQR_line_MHz": 2.3}, "O4": {"Vzz_1e21_V_per_m2": 12.8, "asymmetry": 0.04, "isotope": "17O", "quadrupole_coupling_size_MHz": 7.9, "highest_NQR_line_MHz": 2.37}, "F1": {"Vzz_1e21_V_per_m2": 24.2, "asymmetry": 0.05}, "F2": {"Vzz_1e21_V_per_m2": 23.9, "asymmetry": 0.05}}}, "structure": {"cell": {"a": 7.424, "b": 9.132, "c": 8.859, "beta": 106.33}, "sites": [["Na", "4e", 0.2552, 0.013, 0.4364], ["N", "4e", 0.3204, 0.6993, 0.1421], ["S", "4e", 0.122, 0.725, 0.6103], ["S", "4e", 0.4893, 0.2247, 0.7688], ["O", "4e", -0.0151, 0.6656, 0.0451], ["O", "4e", 0.0951, 0.6319, 0.7314], ["O", "4e", 0.3408, 0.1727, 0.2541], ["O", "4e", 0.4933, 0.14, 0.6329], ["F", "4e", 0.1177, 0.6188, 0.4696], ["F", "4e", 0.4605, 0.1062, 0.8891]], "relaxed_in": "r²SCAN", "starting_structure": "a measured one from the Crystallography Open Database"}, "ground_state": {"method": "r²SCAN", "program": "dft", "energy_above_hull_meV_per_atom": 109, "magnetic_order": "none"}, "notes_on_the_results": {"notes": ["Where the asymmetry is near 1, Vzz's sign and axis say little."]}, "run_times": {"this_property": ["r²SCAN single point with electric field gradients (40 atoms, 72 k-points): 19 s on 16 vCPUs (AMD EPYC)."]}}